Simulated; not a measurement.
{"formula": "Mg6CdZnO8", "space_group": "P4/mmm", "property": "point defect", "of": {"defect": "V on Mg's site", "site": ["Mg", "1b", 0, 0, 0.5]}, "method": {"name": "HSE06 supercell at one k-point, with the atoms held where r²SCAN left them after a search in PBEsol, and corrected for its size", "program": "VASP 6.6.1, with our DFT code for the band gap and the permittivities, and pydefect 0.10.1 for the correction", "known_error": "Twelve levels of V to Ni in five semiconductors, none an oxide or halide, lay 0.2 eV too near the valence band on average and up to 0.75."}, "notes": ["VASP then ran HSE06 on five of the defect's structures and on the perfect cell, with the atoms held. Those are the states that were stable in r²SCAN or might become so, with any other spin that lay lowest in PBEsol but that neither of the two could hold, and the hybrid hasn't tested any other charge. The valence-band top is the perfect cell's highest level, moved by r²SCAN's step from its k-point to the true top, and the gap of 3.0 eV is HSE06's by our DFT code.", "Only the nearest neighbours are listed, so longer bonds may be left out.", "The remaining notes are on the crystal's structure and ground state.", "The gap of an oxide of Zn, Cd, In or tetravalent Sn in r²SCAN is often half the real one."], "caution": "Some of these results are doubtful; see the notes after them.", "structure": {"cell": {"a": 4.32, "c": 8.57}, "sites": [["Mg", "1a", 0, 0, 0], ["Mg", "1b", 0, 0, 0.5], ["Mg", "4i", 0, 0.5, 0.2565], ["Cd", "1c", 0.5, 0.5, 0], ["Zn", "1d", 0.5, 0.5, 0.5], ["O", "2e", 0, 0.5, 0.5], ["O", "2f", 0, 0.5, 0], ["O", "2g", 0, 0, 0.25], ["O", "2h", 0.5, 0.5, 0.2651]], "relaxed_in": "r²SCAN", "starting_structure": "a calculated one from the Materials Project"}, "values": {"host_band_gap_eV": 2.96, "stable_charges": [2, 1, 0], "transition_levels": [{"charges": "+2/+1", "above_valence_band_eV": 0.1, "below_conduction_band_eV": 2.87}, {"charges": "+1/0", "above_valence_band_eV": 1.67, "below_conduction_band_eV": 1.3}]}, "ground_state": {"method": "r²SCAN", "program": "our DFT code", "energy_above_hull_meV_per_atom": 79, "magnetic_order": "none"}, "notes_on_the_results": {"notes": ["Charges from +3 to −1 were calculated, in a supercell of 80 atoms whose images lie 9.6 Å apart. There, at one mean-value k-point, away from Γ, VASP relaxed 28 defect structures with PBEsol, and then, with r²SCAN, the best at each charge that the defect held. A relaxation stops, often at its first step in the second functional, once it is predicted to gain under 4 meV more in the first or 8 meV in the second, and that gain is counted. One that runs out of steps may have up to 50 meV left. The size correction (after Kumagai and Oba) uses a static permittivity of 12.9 to 15.3 by axis. Of three sites it is on the one that is lowest at a charge of +3, by 0.16 and 0.45 eV in PBEsol. Its other charges were started only there, and on another site its levels may differ.", "As the Fermi level rises through the gap, the defect's charge goes from +2 to +1, then 0. (+2/+1) lies 0.10 eV above the valence-band top and 2.87 eV below the conduction-band bottom. (+1/0) lies 1.67 eV above the valence-band top and 1.30 eV below the conduction-band bottom. No negative state was found to be stable in the gap.", "Counting from the valence-band top, the study from r²SCAN's energies, in the same gap, has (+2/+1) at 0.51 eV; (+1/0) at 1.81 eV.", "At a charge of +2, with one unpaired electron and 89% of the atoms' spin on one V, it has 6 O at 1.91 to 2.05 Å, where Mg had 6 O at 2.15 Å. At a charge of +1, with two unpaired electrons and 97% of the atoms' spin on one V, it has 6 O at 2.07 to 2.15 Å, where Mg had 6 O at 2.15 Å. At a charge of 0, with three unpaired electrons and 98% of the atoms' spin on one V, it has 6 O at 2.20 Å, where Mg had 6 O at 2.15 Å.", "In HSE06 some of the charge is in a band at a charge of −1, so that state is left out.", "Where V has a partly filled d or f shell, its levels are less sure, since its structures and spins come from semilocal functionals, and a hybrid too can misplace such a shell. That near the valence-band top, and at so high a charge, (+2/+1) may not lie in the gap at all, given the error of the correction for the cell's size.", "HSE06 often makes so wide a gap too narrow, by a few tenths of an eV or, in the widest, by over 2 eV, so levels may lie further from one edge or both than is given, and one just inside the true gap may be missed.", "Another form of this crystal is 1 meV per atom lower, so this one may be unstable to a distortion that this supercell can't hold."]}, "run_times": {"this_property": ["Our DFT code, r²SCAN single point (16 atoms, 64 k-points): 8 s on 4 vCPUs (Intel Xeon).", "Our DFT code, HSE06 single point (16 atoms, 64 k-points): 21 s on 16 vCPUs (Intel Xeon).", "Our DFT code, r²SCAN single point with band energies (16 atoms, 128 k-points, bands at 4 k-points): 10 s on 4 vCPUs (Intel Xeon).", "Our DFT code, r²SCAN DFPT Γ-point phonons, permittivity and Born charges with their ground state (16 atoms, 64 k-points, further k-points of its own for the field's response): 37 s on 16 vCPUs (AMD EPYC).", "pydefect, finite-size charge corrections, 33 runs: 1 to 4 s each on 4 vCPUs, summing to 79 s.", "Its runs, timed or not, include those on the perfect crystal, and the semilocal search for the defect's structures."]}}